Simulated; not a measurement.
{"series": "ZnO with n Na on cation sites and n Al on cation sites, in a cell of 48 formula units, stress-free", "what_changes": "the number n", "about": "These values are gathered from the members' own records, and the series may have further members that aren't given here. A pair of members is compared in the methods that have both. The methods disagree on it if two put it in opposite orders, each by more than any stated margin, and it's otherwise too close to tell if one is within that margin. Signs are counted likewise. A percentage is null where the mean size is within the margin. Agreement between methods doesn't show that they're right.", "quantities": [{"quantity": "the rock salt phase's energy over the wurtzite phase's, in meV per formula unit", "methods_and_checks": ["DFT, from structures that the learned potential PET-MAD proposed. Each semilocal functional has its own relaxations, and any other method is a single point on those of r²SCAN+rVV10. Rock salt's cations are always quasi-random. The nearest checks against measurements follow, for r²SCAN+rVV10. The dopant's share past which rock salt is lower than wurtzite, against where it first appears in films: 33% off on 4 values (mark 25%). This missed our marks. It's 49% against 35 to 40% in AlScN, 37% against 58% in ZnMgO, and 19% against 30% in AlCrN."], "members": [{"member": "n = 0 (Zn48O48)", "r²SCAN+rVV10": 151.7, "r²SCAN": 205.9, "PBEsol": 224.2, "LDA": 216.7, "HSE06": 263.4, "RPA@r²SCAN": 161.8}, {"member": "n = 2 (Zn44Na2Al2O48)", "r²SCAN+rVV10": 121.0, "r²SCAN": 174.1, "PBEsol": 186.1, "LDA": 173.5, "HSE06": 230.1}, {"member": "n = 4 (Zn40Na4Al4O48)", "r²SCAN+rVV10": 59.1, "r²SCAN": 111.7, "PBEsol": 120.0, "LDA": 100.9, "HSE06": 165.6}, {"member": "n = 8 (Zn32Na8Al8O48)", "r²SCAN+rVV10": 9.7, "r²SCAN": 60.4, "PBEsol": 58.9, "LDA": 28.5, "HSE06": 110.3}, {"member": "n = 12 (Zn24Na12Al12O48)", "r²SCAN+rVV10": -55.0, "r²SCAN": -7.6, "PBEsol": -18.9, "LDA": -57.5, "HSE06": 37.8}], "agreement": {"margin": 2.0, "all methods": {"on_each_member's_sign": {"agree": 4, "disagree": 1}, "on_each_pair's_order": {"agree": 10, "disagree": 0}}, "r²SCAN against r²SCAN+rVV10": {"on_each_member's_sign": {"agree": 5, "disagree": 0}, "on_each_pair's_order": {"agree": 10, "disagree": 0}, "mean_difference": 51.6, "mean_absolute_difference_as_percent_of_the_mean_size": 65.1, "mean_absolute_difference_in_changes_between_members_as_percent_of_their_mean_size": 3.0}, "PBEsol against r²SCAN+rVV10": {"on_each_member's_sign": {"agree": 5, "disagree": 0}, "on_each_pair's_order": {"agree": 10, "disagree": 0}, "mean_difference": 56.8, "mean_absolute_difference_as_percent_of_the_mean_size": 71.6, "mean_absolute_difference_in_changes_between_members_as_percent_of_their_mean_size": 16.9}, "LDA against r²SCAN+rVV10": {"on_each_member's_sign": {"agree": 5, "disagree": 0}, "on_each_pair's_order": {"agree": 10, "disagree": 0}, "mean_difference": 35.1, "mean_absolute_difference_as_percent_of_the_mean_size": 45.5, "mean_absolute_difference_in_changes_between_members_as_percent_of_their_mean_size": 32.2}, "HSE06 against r²SCAN+rVV10": {"on_each_member's_sign": {"agree": 4, "disagree": 1}, "on_each_pair's_order": {"agree": 10, "disagree": 0}, "mean_difference": 104.0, "mean_absolute_difference_as_percent_of_the_mean_size": 131.3, "mean_absolute_difference_in_changes_between_members_as_percent_of_their_mean_size": 8.8}}}, {"quantity": "the wurtzite phase's gap, in eV", "methods_and_checks": ["DFT, from structures that the learned potential PET-MAD proposed. Each semilocal functional has its own relaxations, and any other method is a single point on those of r²SCAN+rVV10. The gap counts a defect's level. The nearest checks against measurements follow. The HSE06 gap, against AlScN, AlBN, AlYN and ZnMgO films: 12% off on 13 values (mark 10%); the changes are 39% off; 7 of 8 go the right way. This missed our marks."], "members": [{"member": "n = 0 (Zn48O48)", "r²SCAN+rVV10": 1.21, "r²SCAN": 1.26, "PBEsol": 0.72, "LDA": 0.81, "HSE06": 2.57, "G₀W₀@r²SCAN": 3.09}, {"member": "n = 2 (Zn44Na2Al2O48)", "r²SCAN+rVV10": 1.26, "r²SCAN": 1.31, "PBEsol": 0.78, "LDA": 0.87, "HSE06": 2.59}, {"member": "n = 4 (Zn40Na4Al4O48)", "r²SCAN+rVV10": 1.19, "r²SCAN": 1.23, "PBEsol": 0.72, "LDA": 0.79, "HSE06": 2.47}, {"member": "n = 8 (Zn32Na8Al8O48)", "r²SCAN+rVV10": 1.07, "r²SCAN": 1.1, "PBEsol": 0.6, "LDA": 0.68, "HSE06": 2.25}, {"member": "n = 12 (Zn24Na12Al12O48)", "r²SCAN+rVV10": 1.13, "r²SCAN": 1.13, "PBEsol": 0.63, "LDA": 0.74, "HSE06": 2.2}], "agreement": {"margin": 0.03, "all methods": {"on_each_member's_sign": {"agree": 5, "disagree": 0}, "on_each_pair's_order": {"agree": 7, "disagree": 1, "too_close_to_tell": 2}}, "r²SCAN against r²SCAN+rVV10": {"on_each_member's_sign": {"agree": 5, "disagree": 0}, "on_each_pair's_order": {"agree": 8, "disagree": 0, "too_close_to_tell": 2}, "mean_difference": 0.034, "mean_absolute_difference_as_percent_of_the_mean_size": 2.9, "mean_absolute_difference_in_changes_between_members_as_percent_of_their_mean_size": 26.1}, "PBEsol against r²SCAN+rVV10": {"on_each_member's_sign": {"agree": 5, "disagree": 0}, "on_each_pair's_order": {"agree": 8, "disagree": 0, "too_close_to_tell": 2}, "mean_difference": -0.482, "mean_absolute_difference_as_percent_of_the_mean_size": 41.1, "mean_absolute_difference_in_changes_between_members_as_percent_of_their_mean_size": 17.4}, "LDA against r²SCAN+rVV10": {"on_each_member's_sign": {"agree": 5, "disagree": 0}, "on_each_pair's_order": {"agree": 9, "disagree": 0, "too_close_to_tell": 1}, "mean_difference": -0.394, "mean_absolute_difference_as_percent_of_the_mean_size": 33.6, "mean_absolute_difference_in_changes_between_members_as_percent_of_their_mean_size": 6.5}, "HSE06 against r²SCAN+rVV10": {"on_each_member's_sign": {"agree": 5, "disagree": 0}, "on_each_pair's_order": {"agree": 7, "disagree": 1, "too_close_to_tell": 2}, "mean_difference": 1.24, "mean_absolute_difference_as_percent_of_the_mean_size": 106.1, "mean_absolute_difference_in_changes_between_members_as_percent_of_their_mean_size": 158.7}}}, {"quantity": "the barrier to uniform reversal by the layered hexagonal structure, in meV per formula unit", "methods_and_checks": ["DFT, from structures that the learned potential PET-MAD proposed. Each semilocal functional has its own relaxations, and any other method is a single point on those of r²SCAN+rVV10. A barrier is its top over the starting state, so it leaves out the larger climb from any lower structure on the way. Barriers have no measured values. The nearest checks against measurements follow, for r²SCAN+rVV10. The steepest slope of a uniform reversal's energy against its polarisation, in stress-free cells, against alloy films' coercive fields: 4.0 times as large on 9 values (mark 50%). This missed our marks. In clamped AlScN it's 6 times. Films switch by nuclei and moving walls. That slope's relative changes, against those of coercive fields: the changes are 39% off; 12 of 14 go the right way. This met our marks."], "members": [{"member": "n = 0 (Zn48O48)", "r²SCAN+rVV10": 107.6, "r²SCAN": 118.8, "PBEsol": 121.7, "LDA": 124.4, "HSE06": 131.2, "RPA@r²SCAN": 106.7}, {"member": "n = 2 (Zn44Na2Al2O48)", "r²SCAN+rVV10": 95.5, "r²SCAN": 107.3, "PBEsol": 108.1, "LDA": 107.4, "HSE06": 120.4}, {"member": "n = 4 (Zn40Na4Al4O48)", "r²SCAN+rVV10": 68.4, "r²SCAN": 78.8, "PBEsol": 78.0, "LDA": 74.4, "HSE06": 89.4}, {"member": "n = 8 (Zn32Na8Al8O48)", "r²SCAN+rVV10": 66.5, "r²SCAN": 78.0, "PBEsol": 73.6, "LDA": 64.0, "HSE06": 89.5}, {"member": "n = 12 (Zn24Na12Al12O48)", "note": "Its own record lists a doubt. In r²SCAN, the reversed state of the route by the layered hexagonal structure had 1 of its 24 columns turn back.", "r²SCAN+rVV10": 51.2, "PBEsol": 52.7, "LDA": 37.6, "HSE06": 74.0}], "agreement": {"margin": 2.0, "all methods": {"on_each_member's_sign": {"agree": 5, "disagree": 0}, "on_each_pair's_order": {"agree": 9, "disagree": 0, "too_close_to_tell": 1}}, "PBEsol against r²SCAN+rVV10": {"on_each_member's_sign": {"agree": 5, "disagree": 0}, "on_each_pair's_order": {"agree": 9, "disagree": 0, "too_close_to_tell": 1}, "mean_difference": 8.98, "mean_absolute_difference_as_percent_of_the_mean_size": 11.5, "mean_absolute_difference_in_changes_between_members_as_percent_of_their_mean_size": 21.7}, "LDA against r²SCAN+rVV10": {"on_each_member's_sign": {"agree": 5, "disagree": 0}, "on_each_pair's_order": {"agree": 9, "disagree": 0, "too_close_to_tell": 1}, "mean_difference": 3.72, "mean_absolute_difference_as_percent_of_the_mean_size": 13.1, "mean_absolute_difference_in_changes_between_members_as_percent_of_their_mean_size": 53.0}, "HSE06 against r²SCAN+rVV10": {"on_each_member's_sign": {"agree": 5, "disagree": 0}, "on_each_pair's_order": {"agree": 9, "disagree": 0, "too_close_to_tell": 1}, "mean_difference": 23.1, "mean_absolute_difference_as_percent_of_the_mean_size": 29.6, "mean_absolute_difference_in_changes_between_members_as_percent_of_their_mean_size": 6.1}, "r²SCAN against r²SCAN+rVV10": {"on_each_member's_sign": {"agree": 4, "disagree": 0}, "on_each_pair's_order": {"agree": 5, "disagree": 0, "too_close_to_tell": 1}, "mean_difference": 11.2, "mean_absolute_difference_as_percent_of_the_mean_size": 13.3, "mean_absolute_difference_in_changes_between_members_as_percent_of_their_mean_size": 3.0}}}, {"quantity": "the barrier on the lowest free path found, in meV per formula unit", "methods_and_checks": ["DFT, from structures that the learned potential PET-MAD proposed. Each semilocal functional has its own relaxations, and any other method is a single point on those of r²SCAN+rVV10. A barrier is its top over the starting state, so it leaves out the larger climb from any lower structure on the way. On a free path the rows of atoms needn't reverse in step, so its barrier depends on the cell's size. The main method is r²SCAN+rVV10. The other methods have only the saddle that is highest in the main one. Barriers have no measured values. The nearest checks against measurements follow, for r²SCAN+rVV10. The steepest slope of a uniform reversal's energy against its polarisation, in stress-free cells, against alloy films' coercive fields: 4.0 times as large on 9 values (mark 50%). This missed our marks. In clamped AlScN it's 6 times. Films switch by nuclei and moving walls. That slope's relative changes, against those of coercive fields: the changes are 39% off; 12 of 14 go the right way. This met our marks."], "members": [{"member": "n = 0 (Zn48O48)", "r²SCAN+rVV10": 66.9, "r²SCAN": 61.9, "PBEsol": 59.8, "LDA": 67.2, "HSE06": 55.7}, {"member": "n = 2 (Zn44Na2Al2O48)", "r²SCAN+rVV10": 58.4, "r²SCAN": 53.5, "PBEsol": 50.6, "LDA": 57.4, "HSE06": 47.5}, {"member": "n = 4 (Zn40Na4Al4O48)", "r²SCAN+rVV10": 52.9, "r²SCAN": 48.5, "PBEsol": 47.2, "LDA": 53.3, "HSE06": 43.1}, {"member": "n = 8 (Zn32Na8Al8O48)", "r²SCAN+rVV10": 42.0, "r²SCAN": 41.4, "PBEsol": 38.6, "LDA": 39.9, "HSE06": 40.6}, {"member": "n = 12 (Zn24Na12Al12O48)", "r²SCAN+rVV10": 23.8, "r²SCAN": 20.0, "PBEsol": 18.7, "LDA": 23.9, "HSE06": 16.8}], "agreement": {"margin": 2.0, "all methods": {"on_each_member's_sign": {"agree": 5, "disagree": 0}, "on_each_pair's_order": {"agree": 10, "disagree": 0}}, "r²SCAN against r²SCAN+rVV10": {"on_each_member's_sign": {"agree": 5, "disagree": 0}, "on_each_pair's_order": {"agree": 10, "disagree": 0}, "mean_difference": -3.74, "mean_absolute_difference_as_percent_of_the_mean_size": 7.7, "mean_absolute_difference_in_changes_between_members_as_percent_of_their_mean_size": 9.6}, "PBEsol against r²SCAN+rVV10": {"on_each_member's_sign": {"agree": 5, "disagree": 0}, "on_each_pair's_order": {"agree": 10, "disagree": 0}, "mean_difference": -5.82, "mean_absolute_difference_as_percent_of_the_mean_size": 11.9, "mean_absolute_difference_in_changes_between_members_as_percent_of_their_mean_size": 10.5}, "LDA against r²SCAN+rVV10": {"on_each_member's_sign": {"agree": 5, "disagree": 0}, "on_each_pair's_order": {"agree": 10, "disagree": 0}, "mean_difference": -0.46, "mean_absolute_difference_as_percent_of_the_mean_size": 1.6, "mean_absolute_difference_in_changes_between_members_as_percent_of_their_mean_size": 6.1}, "HSE06 against r²SCAN+rVV10": {"on_each_member's_sign": {"agree": 5, "disagree": 0}, "on_each_pair's_order": {"agree": 10, "disagree": 0}, "mean_difference": -8.06, "mean_absolute_difference_as_percent_of_the_mean_size": 16.5, "mean_absolute_difference_in_changes_between_members_as_percent_of_their_mean_size": 22.9}}}, {"quantity": "the polarisation that reverses by the layered hexagonal structure, in μC/cm²", "methods_and_checks": ["DFT, from structures that the learned potential PET-MAD proposed. Each semilocal functional has its own relaxations, and any other method is a single point on those of r²SCAN+rVV10. The nearest checks against measurements follow, for r²SCAN+rVV10. The polarisation, against the remanent one of AlScN, AlBN, AlYN, AlGdN, GaScN and ZnMgO films: 7% off on 15 values (mark 10%); the changes are 37% off; 6 of 6 go the right way. This met our marks."], "members": [{"member": "n = 0 (Zn48O48)", "r²SCAN+rVV10": 85.4, "r²SCAN": 84.9, "PBEsol": 85.6, "LDA": 88.3}, {"member": "n = 2 (Zn44Na2Al2O48)", "r²SCAN+rVV10": 85.1, "r²SCAN": 84.6, "PBEsol": 85.2, "LDA": 87.8}, {"member": "n = 4 (Zn40Na4Al4O48)", "r²SCAN+rVV10": 84.2, "r²SCAN": 83.7, "PBEsol": 84.2, "LDA": 86.6}, {"member": "n = 8 (Zn32Na8Al8O48)", "r²SCAN+rVV10": 82.6, "r²SCAN": 82.2, "PBEsol": 82.7, "LDA": 85.1}, {"member": "n = 12 (Zn24Na12Al12O48)", "note": "Its own record lists a doubt. In r²SCAN, the reversed state of the route by the layered hexagonal structure had 1 of its 24 columns turn back.", "r²SCAN+rVV10": 79.1, "PBEsol": 79.0, "LDA": 81.4}], "agreement": {"margin": 0.3, "all methods": {"on_each_member's_sign": {"agree": 5, "disagree": 0}, "on_each_pair's_order": {"agree": 9, "disagree": 0, "too_close_to_tell": 1}}, "PBEsol against r²SCAN+rVV10": {"on_each_member's_sign": {"agree": 5, "disagree": 0}, "on_each_pair's_order": {"agree": 9, "disagree": 0, "too_close_to_tell": 1}, "mean_difference": 0.06, "mean_absolute_difference_as_percent_of_the_mean_size": 0.1, "mean_absolute_difference_in_changes_between_members_as_percent_of_their_mean_size": 4.6}, "LDA against r²SCAN+rVV10": {"on_each_member's_sign": {"agree": 5, "disagree": 0}, "on_each_pair's_order": {"agree": 9, "disagree": 0, "too_close_to_tell": 1}, "mean_difference": 2.56, "mean_absolute_difference_as_percent_of_the_mean_size": 3.1, "mean_absolute_difference_in_changes_between_members_as_percent_of_their_mean_size": 9.9}, "r²SCAN against r²SCAN+rVV10": {"on_each_member's_sign": {"agree": 4, "disagree": 0}, "on_each_pair's_order": {"agree": 5, "disagree": 0, "too_close_to_tell": 1}, "mean_difference": -0.475, "mean_absolute_difference_as_percent_of_the_mean_size": 0.6, "mean_absolute_difference_in_changes_between_members_as_percent_of_their_mean_size": 3.2}}}]}